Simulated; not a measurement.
{"formula": "Zr6NbIn", "space_group": "Pm-3", "property": "relaxed structure and formation energy", "method": {"name": "r²SCAN", "program": "dft", "known_error": "On alloys and other crystals with few anions or none in our tests, it missed measured formation enthalpies by 0.05 eV per atom and volumes by 1.5% on average. Its competing phases and elements may have used any of our builds. Put on one zero, their energies agreed within 0.13 meV per atom in nine of ten, but about one magnetic run in fifty ended in another state."}, "notes": ["A learned potential took the relaxation's first steps, and DFT finished it. No distortion of lower symmetry was looked for, except any that an order of spins or orbitals brings, so the crystal may be unstable against one.", "The hull is built from a list of measured and predicted phases of these elements, in the same method. Most of those were relaxed by a learned potential and then loosely by DFT, which in a few left the potential's cell as it was.", "In our tests the cohesive energies of 22 transition metals missed by 0.4 eV per atom on average, and a compound carries its elements' errors in proportion.", "The states at the Fermi level are averaged over about 0.1 eV.", "The formation energy is relative to ω-Zr (lower in r²SCAN than its usual form), bcc Nb and tetragonal In.", "Our list of phases has no other structure of this formula, so none was compared."], "values": {"formation_energy_eV_per_atom": -0.061, "energy_above_hull_meV_per_atom": 88, "cohesive_energy_eV_per_atom": 5.43, "band_gap_eV": 0.0, "states_at_fermi_level_per_eV_per_atom": 1.37, "unenhanced_sommerfeld_coefficient_mJ_per_K2_per_mol_of_atoms": 3.23, "density_g_per_cm3": 7.06, "volume_Å3_per_atom": 22.2, "magnetic_order": "none", "dimensions_of_bonding": 3, "is_polar": false, "nearest_neighbours_Å": {"Zr–Zr": 2.79, "Zr–Nb": 3.14, "Zr–In": 3.15}, "neighbours": {"Zr": "10 Zr (1 at 2.79, 1 at 2.83 and 8 at 3.44 Å), 2 Nb at 3.14 Å and 2 In at 3.15 Å", "Nb": "12 Zr at 3.14 Å [icosahedron]", "In": "12 Zr at 3.15 Å [icosahedron]"}, "lowest_mixture_of_other_formulas": [{"formula": "Zr3In", "space_group": "Pm-3m", "share_of_atoms": 0.5, "formation_energy_eV_per_atom": -0.298, "structure_is_from": "the Materials Project"}, {"formula": "Zr", "share_of_atoms": 0.375}, {"formula": "Nb", "share_of_atoms": 0.125}], "energy_above_that_mixture_meV_per_atom": 88}, "structure": {"cell": {"a": 5.621}, "sites": [["Zr", "6f", 0.2484, 0, 0.5], ["Nb", "1a", 0, 0, 0], ["In", "1b", 0.5, 0.5, 0.5]], "relaxed_in": "r²SCAN", "before_relaxation": {"source": "a calculated one from the Alexandria database", "space_group": "Pm-3", "cell": {"a": 5.626}, "sites": [["Zr", "6f", 0.2482, 0, 0.5], ["Nb", "1a", 0, 0, 0], ["In", "1b", 0.5, 0.5, 0.5]]}}, "notes_on_the_results": {"notes": ["No lower state came from starting with parallel or opposed spins. The first, coarse run had moments, which died in the relaxation."]}, "run_times": {"relaxation_and_ground_state": ["The learned potential PET-MAD, first guess at the structure, which DFT may not use (8 atoms): 8 s on 4 vCPUs (AMD EPYC).", "r²SCAN single point, 12 runs (8 atoms): from 4 s (250 k-points, light settings) to 18 s (250 k-points, spin-polarised, light settings) on 4 vCPUs (AMD EPYC), summing to 1.9 min.", "r²SCAN single point, 5 runs (16 atoms, spin-polarised, light settings): from 12 s (5×5×5 k-mesh) to 24 s (128 k-points) on 16 vCPUs, summing to 88 s.", "r²SCAN relaxation, 2 runs (8 atoms, 250 k-points, spin-polarised, 5 steps): 10 to 13 s each on 16 vCPUs.", "r²SCAN single point with band energies (8 atoms, 250 k-points, bands at 98 k-points): 10 s on 4 vCPUs (AMD EPYC).", "Together these used 39 vCPU-minutes."]}}